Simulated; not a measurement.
{"formula": "InN", "space_group": "P6_3mc", "property": "the optical frequencies, with the atoms that move in each", "method": {"name": "lattice dynamics at Γ, starting from the crystal as relaxed in BEEF-vdW", "program": "VASP 6.6.1", "run_in": "BEEF-vdW", "as_run": ["VASP calculated the vibrations at Γ from displacements in BEEF-vdW, for the relaxed crystal."], "in_general": "The harmonic frequencies at the zone centre of the primitive cell are calculated in the ground state's own method and magnetic order, for a metal or an insulator. They leave out the longitudinal shift, anharmonicity and the rest of the zone, so they can't show that a crystal is stable. Against 15 or more crystals' measurements, r²SCAN's and HSE06's highest frequency was typically 2 or 3% off, more if soft. Our DFT code gives the force constants, or VASP the forces on displaced atoms, from which our own scripts take them. The scripts impose the crystal's symmetry and the acoustic sum rule, and find the modes."}, "notes": ["VASP calculated the vibrations at Γ from displacements in BEEF-vdW, for the relaxed crystal."], "values": {"lowest_optical_vibration_at_Γ_in_cm⁻¹": 84, "highest_vibration_at_Γ_without_the_longitudinal_shift_in_cm⁻¹": 533}, "structure": {"cell": {"a": 3.595, "c": 5.819}, "sites": [["In", "2b", "1/3", "2/3", 0], ["N", "2b", "1/3", "2/3", 0.3784]], "relaxed_in": "BEEF-vdW", "starting_structure": "a measured one from the Crystallography Open Database"}, "notes_on_the_results": {"notes": ["Optical vibrations at Γ in cm⁻¹, each with the element that has the largest share of its kinetic energy: 84 (×2, 92% In), 213 (100% In), 414 (89% N), 439 (×2, 89% N), 451 (×2, 92% N), 533 (100% N).", "Each element's frequency in cm⁻¹, if one of its atoms moved in every primitive cell, all in step, with the other atoms held, as a root mean square over sites and directions: In 159 and N 439. That leaves out the forces between an atom and its own copies, the nearest 3.6 Å away, so an atom that moved alone could be far faster. The root mean square of all the frequencies at Γ, with the three acoustic ones as zero, is 330 cm⁻¹."]}, "run_times": {"this_calculation": ["VASP, BEEF-vdW forces in one displaced cell for Γ phonons, 4 runs (4 atoms, 3,564 k-points): 3.2 to 4.7 min each on 16 vCPUs, summing to 15 min."]}}